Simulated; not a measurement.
{"formula": "SrZrO3", "space_group": "Pnma", "property": "relaxed structure and ground state", "method": {"name": "vdW-DF3-opt2", "program": "VASP 6.6.1", "in_general": "The crystal is relaxed with density functional theory in VASP, a plane-wave PAW code, using vdW-DF3-opt2, a nonlocal van der Waals functional, with spin. DFT starts from a learned potential's guess (PET-MAD or PET-OMat) where that lies near the starting structure, and from the starting structure too where the guess goes far. A few collinear magnetic orders are tried wherever a moment survives, and the relaxation keeps the starting symmetry unless such an order lowers it. All this is at 0 K, for perfectly ordered crystals, without zero-point energy, spin–orbit coupling or a Hubbard U. VASP gives the energies, forces and stresses, and our own optimiser moves the atoms and the cell, with the stress corrected for the finite cutoff."}, "structure": {"cell": {"a": 5.837, "b": 8.2, "c": 5.785}, "sites": [["Sr", "4c", 0.0323, 0.25, 0.4929], ["Zr", "4a", 0, 0, 0], ["O", "4c", 0.4803, 0.25, 0.5767], ["O", "8d", 0.2133, 0.5405, 0.713]], "relaxed_in": "vdW-DF3-opt2", "starting_structure": "a measured one from the Crystallography Open Database", "before_relaxation": {"space_group": "Pnma", "cell": {"a": 5.811, "b": 8.196, "c": 5.791}, "sites": [["Sr", "4c", 0.0242, 0.25, 0.496], ["Zr", "4a", 0, 0, 0], ["O", "4c", 0.488, 0.25, 0.589], ["O", "8d", 0.208, 0.525, 0.7197]]}}, "values": {"volume_Å3_per_atom": 13.85, "density_g_per_cm3": 5.44, "formation_energy_eV_per_atom": -3.545, "band_gap_eV": 3.77, "least_direct_gap_eV": 3.8, "magnetic_order": "none"}, "measured": ["Measured at an unlisted temperature: a = 5.811 Å, b = 8.196 Å and c = 5.791 Å (Cavalcante et al., Solid State Sciences 9, 1020, 2007; COD 1528398). The relaxed volume is 0.4% larger. In the measured cell, the relaxed fractional coordinates put every atom within 0.14 Å of its measured place."], "notes_on_the_results": {"notes": ["Relaxed SrZrO₃: space group Pnma, 20 atoms in the primitive cell, 13.85 Å³ per atom, 5.44 g/cm³", "Neighbours: Sr has 10 O (8 at 2.51 to 2.90 and 2 at 3.26 to 3.31 Å) [2 more O at 3.47 Å]. Zr has 6 O at 2.10 Å [ZrO₆ octahedron]. O1 has 2 Zr at 2.10 Å (155° apart) and 4 Sr (2 at 2.51 to 2.66 and 2 at 3.26 to 3.31 Å). O2 has 2 Zr at 2.10 Å (155° apart) and 3 Sr (1 at 2.53, 1 at 2.79 and 1 at 2.90 Å). The shortest Sr–Zr distance is 3.41 Å.", "Formation energy: −3.545 eV per atom, from fcc Sr (space group Fm-3m), hcp Zr (space group P6_3/mmc) and O₂ molecules.", "Magnetism: no moments survive from a start with parallel spins.", "Band gap (vdW-DF3-opt2): 3.77 eV, indirect, from a point near k = (0, 0, 0.13) to Γ. At their nearest, the two edges' k-points lie 0.14 Å⁻¹ apart. The least direct gap is 3.80 eV, at Γ. Here k is in the reciprocal axes of the conventional cell."]}, "run_times": {"this_calculation": ["VASP, vdW-DF3-opt2 single point, 2 runs (20 atoms): 3.0 min (24 k-points, spin-polarised, light settings) and 3.1 min (72 k-points) on 32 vCPUs (AMD EPYC).", "The learned potential PET-OMat, finite-difference Hessian to precondition DFT's relaxation (20 atoms): 13 s on 4 vCPUs (AMD EPYC).", "VASP, vdW-DF3-opt2 relaxation (20 atoms, 24 k-points, 3 steps): 2.7 min on 32 vCPUs (AMD EPYC).", "VASP, vdW-DF3-opt2 single point with band energies (20 atoms, 36 k-points, bands at 116 k-points): 4.8 min on 32 vCPUs (AMD EPYC).", "Together these used 7.3 vCPU-hours."]}}